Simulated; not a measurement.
{"formula": "SrSnO3", "space_group": "R-3c", "property": "large polarons", "method": {"name": "r²SCAN, by Fröhlich's model and Feynman's solution of it, from the band masses, the Born charges and the vibrations at Γ", "program": "dft", "known_error": "In our tests on six simple semiconductors and halides, the electrons' coupling lay within 20% of the value that follows from measurements in five (listed by Devreese, arXiv:cond-mat/0004497) and was half of it in CuCl (whose measured phonon we took from memory), and holes, edges of d or f bands and compounds of Pb, Bi or Po weren't tested."}, "notes": ["Spin–orbit coupling is left out. Where an edge is made of the levels of Sn, other than s levels, it can change that carrier's mass severalfold, and the other values change with the mass.", "Masses are in electron masses, at the polar phonons' energy from each band edge, and α is the Fröhlich coupling. The model leaves out short-range forces, which can trap a carrier whatever its α.", "Here k is in the reciprocal vectors of the cell that is given.", "The remaining notes are on the crystal's structure and ground state.", "The gap in r²SCAN is typically 20 to 30% too narrow, by our tests."], "caution": "Some of these results are doubtful; see the notes after them.", "structure": {"cell": {"a": 5.75, "c": 13.9}, "sites": [["Sr", "6a", 0, 0, 0.25], ["Sn", "6b", 0, 0, 0], ["O", "18e", 0.4389, 0, 0.25]], "relaxed_in": "r²SCAN", "starting_structure": "a calculated one from the Open Quantum Materials Database"}, "values": {"electron_frohlich_coupling": 1.9, "electron_polaron_binding_meV": 108, "electron_polaron_mass_m_e": 0.5, "hole_frohlich_coupling": 4.48, "hole_polaron_binding_meV": 264, "hole_polaron_mass_m_e": 6.2, "mean_longitudinal_polar_phonon_meV": 55}, "ground_state": {"method": "r²SCAN", "program": "dft", "energy_above_hull_meV_per_atom": 0, "magnetic_order": "none"}, "notes_on_the_results": {"notes": ["ε∞ is 3.96 and ε₀ is 20.6, and 1/ε∞ − 1/ε₀, as a mean over directions, is 0.201. The longitudinal polar modes that screen most lie between 20 and 92 meV. One mean stands for them only roughly.", "Electrons, at Γ: the conductivity mass is 0.35, and α uses ⟨√m⟩² = 0.34. Summed over the polar modes, α is 1.90, and with a mean phonon of 55 meV the length √(ħ/2mω) is 14.2 Å. The polaron is bound by 108 meV, and its mass is 0.50.", "Holes, at the zone-boundary point k = (0, 0.5, 1): the conductivity mass is 1.8, and α uses ⟨√m⟩² = 1.9. Summed over the polar modes, α is 4.48, and with a mean phonon of 55 meV the length √(ħ/2mω) is 6.1 Å. The polaron is bound by 264 meV, and its mass is 6.2. With the band's anisotropy, the coupling adds to the polaron's mass, to first order, as α = 5.04 would in a round band. By direction and band, the masses run from about 1.1 to 4.9 or more, so one mass stands for them only roughly.", "Each band within 0.12 eV of an edge is calculated out to 0.4 Å⁻¹ from it, and interpolated smoothly between the calculated directions. The conductivity mass is from the carriers' mean squared speed in those bands, by Boltzmann's weights. Their kT is set to two fifths of the phonons' energy, so that a parabolic band's current would be carried at that energy.", "For the coupling and the range of masses, a band is taken as a parabola in each direction, which understates α and the polaron's mass where it flattens further out. Where it doesn't reach the phonons' energy, the parabola is fitted where it comes nearest to that, and is rough. In the coupling, a split-off band counts by its Boltzmann factor at 300 K, or is left out if it's over 0.04 eV away and flat in some direction. A polaron's mass is the conductivity mass times the factor that Feynman's whole solution gives for the ellipsoid that best fits its band.", "The lowest vibration at Γ, at 4i cm⁻¹, is too near zero to tell whether the crystal would distort."]}, "run_times": {"this_property": ["r²SCAN DFPT Γ-point phonons, permittivity and Born charges with their ground state (10 atoms, 5×5×5 k-mesh, further k-points of its own for the field's response): 19 s on 16 vCPUs (AMD EPYC).", "r²SCAN single point with band energies, 4 runs (10 atoms, 4×4×4 k-mesh): from 5 s to 7 s (both of those: bands at 19 k-points) on 4 vCPUs (AMD EPYC), summing to 26 s.", "Together these used 6.8 vCPU-minutes."]}}